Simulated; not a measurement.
{"formula": "Sc2Rh4Pd2B", "space_group": "I4/mmm", "property": "magnetic ground state among collinear orders", "method": {"name": "r²SCAN", "program": "dft", "known_error": "On metals with no moment on V to Ni or in an f shell in our tests, it told rightly whether a magnet has a net moment or is an antiferromagnet in 4 of 7, gave moments to 7 of 18 that have no magnetic order, and made weak magnets' moments several times too large. Its competing phases and elements may have used any of our builds. Put on one zero, their energies agreed within 0.13 meV per atom in nine of ten, but about one magnetic run in fifty ended in another state."}, "notes": ["The moments are spins alone, and a site's is that within a sphere whose radius is about 0.4 of its atom's shortest bond.", "The polarisation is averaged over about 0.1 eV."], "caution": "Some of these results are doubtful; see the notes after them.", "structure": {"cell": {"a": 5.677, "c": 8.003}, "sites": [["Sc", "4d", 0, 0.5, 0.25], ["Rh", "8h", 0.2561, 0.2561, 0], ["Pd", "4e", 0, 0, 0.2606], ["B", "2a", 0, 0, 0]], "relaxed_in": "r²SCAN", "starting_structure": "a calculated one from the Alexandria database"}, "values": {"magnetic_order": "ferromagnetic", "kind_of_order_is_decided_in_this_method": false, "net_moment_μB_per_formula_unit": 1.16, "magnetisation_T": 0.1, "site_moments_μB": {"Sc": -0.04, "Rh": 0.23, "Pd": 0.14}, "spin_polarisation_at_fermi_level_percent": 0, "list_of_orders": [{"order": "parallel spins", "energy_meV_per_magnetic_atom": 0}, {"order": "no moments", "energy_meV_per_magnetic_atom": 1.3}]}, "ground_state": {"method": "r²SCAN", "program": "dft", "energy_above_hull_meV_per_atom": 23}, "notes_on_the_results": {"notes": ["By their coarse meshes of k-points, the list's energies can be several meV off.", "The magnetic order is undecided, since the lowest states are too close to rank with confidence. One of them has no moments, and the values are for another. DFT often gives a metal weak moments that the real one lacks, so this one's may not be real.", "This is the lowest state found from 19 collinear starts. The list's distances and energies, per Rh or Pd atom, are from rougher runs with fewer k-points, on the structure relaxed from parallel spins. With the full k-points, and relaxed only where that promised a gain, the best other state lies 1.8 meV per Rh or Pd atom higher."]}}